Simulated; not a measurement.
{"formula": "Cd3Zn2TeSe4", "space_group": "Imm2", "property": "electronic permittivity and Born charges", "method": {"name": "HSE06 perturbation theory, with the ions held, on the structure from r²SCAN+rVV10", "program": "dft", "known_error": "In our tests of HSE06 on 19 crystals without moments, the electronic permittivity was typically 2% from the measured one, and at worst 35% too low."}, "notes": ["Those differ slightly, which adds to the error of any difference between the runs, and can by itself fail a check.", "The structure's stability wasn't tested in HSE06.", "The values leave out spin–orbit coupling.", "The remaining notes are on the crystal's structure and ground state.", "Without spin–orbit coupling, a narrow gap in r²SCAN+rVV10 of a compound of Sb, Te, Hg or Tl can be too wide as well as too narrow."], "caution": "Some of these results are doubtful; see the notes after them.", "values": {"electronic_permittivity": null, "refractive_index": null, "principal_refractive_indices": null, "birefringence": null, "reflectance_below_the_gap": null, "electronic_polarisability_Å3_per_formula_unit": null, "electronic_permittivity_tensor": null, "born_charges_e": null}, "structure": {"cell": {"a": 4.215, "b": 21.477, "c": 5.929}, "sites": [["Cd", "2a", 0, 0, 0], ["Cd", "4d", 0, 0.3863, 0.0332], ["Zn", "4d", 0, 0.2042, 0.0311], ["Te", "2b", 0, 0.5, 0.804], ["Se", "4d", 0, 0.1101, 0.8001], ["Se", "4d", 0, 0.2904, 0.7558]], "relaxed_in": "r²SCAN+rVV10", "starting_structure": "a calculated one, made by putting other elements into a structure from the Materials Project or the Crystallography Open Database and relaxing it with the learned potential PET-OMat"}, "ground_state": {"method": "r²SCAN+rVV10", "program": "dft", "energy_above_hull_meV_per_atom": 29, "magnetic_order": "none"}, "notes_on_the_results": {"notes": ["The numbers that follow are only as calculated, and are too unsure to count as results. The response to a field didn't converge with the k-points of our usual mesh, and a run on a finer one gave no result.", "Electronic permittivity ε∞, with the ions held: 6.08 along a, 6.27 along b and 6.06 along c, with a mean of 6.13. Well below the gap and above the vibrations, the mean gives a refractive index of 2.476, and the birefringence is 0.042.", "Born charges in e, as means over directions: Cd1 +2.16, Cd2 +2.19, Zn +2.17, Te −1.95, Se1 −2.25, Se2 −2.22.", "Where the gap without exact exchange is narrow or closed, as it is here, HSE06's electronic permittivity can be far off."]}, "run_times": {"this_property": ["HSE06 single point (10 atoms, 25 k-points): 24 s on 16 vCPUs (AMD EPYC).", "HSE06 DFPT permittivity and Born charges with their ground state (10 atoms, 25 k-points): 13 min on 16 vCPUs (AMD EPYC).", "r²SCAN DFPT permittivity and Born charges with their ground state (10 atoms, 25 k-points): 3.5 min on 4 vCPUs (AMD EPYC).", "r²SCAN DFPT permittivity and Born charges with their ground state (10 atoms, 80 k-points, further k-points of its own for the field's response): 2.6 min on 4 vCPUs (Intel Xeon 6975P-C).", "HSE06 DFPT permittivity and Born charges with their ground state, unfinished (10 atoms, 120 k-points): 10 h on 32 vCPUs (Intel Xeon).", "Together these used 324 vCPU-hours."]}}